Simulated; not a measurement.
{"formula": "CsK2HgCl5", "space_group": "Immm", "property": "electric field gradients and quadrupole couplings", "method": {"name": "r²SCAN+rVV10", "program": "dft", "known_error": "These runs use's own PAW data, which differ from the ground state's."}, "notes": ["The gradients are for atoms at rest. Vzz is the tensor's principal value of largest size. A coupling is the size of eQVzz/h, for the isotope's tabulated quadrupole moment Q (Stone, IAEA, INDC(NDS)-0833, 2021). A site's number counts its element's sites in the structure's order.", "Spin–orbit coupling is left out, which can move the gradients at and beside Hg. In our tests it moved some heavy elements' by next to nothing, and Bi's in Bi₂Se₃ by over half.", "We haven't compared a gradient at Hg with measurement, so the known error doesn't cover it.", "The remaining notes are on the crystal's structure and ground state.", "The gap of a halide in r²SCAN+rVV10 is typically 25 to 35% too narrow, by our tests."], "values": {"sites": {"Cs": {"Vzz_1e21_V_per_m2": 4.28, "asymmetry": 0.51, "isotope": "133Cs", "quadrupole_coupling_size_MHz": 0.355, "highest_NQR_line_MHz": 0.074}, "K": {"Vzz_1e21_V_per_m2": -1.21, "asymmetry": 0.23, "isotope": "39K", "quadrupole_coupling_size_MHz": 1.76, "highest_NQR_line_MHz": 0.888}, "Hg": {"Vzz_1e21_V_per_m2": 3.07, "asymmetry": 0.25, "Vzz_axis": "along b", "isotope": "201Hg", "quadrupole_coupling_size_MHz": 28.8, "highest_NQR_line_MHz": 14.5}, "Cl1": {"Vzz_1e21_V_per_m2": 15.4, "asymmetry": 0.01, "isotope": "35Cl", "quadrupole_coupling_size_MHz": 30.5, "highest_NQR_line_MHz": 15.2}, "Cl2": {"Vzz_1e21_V_per_m2": 7.9, "asymmetry": 0.23, "isotope": "35Cl", "quadrupole_coupling_size_MHz": 15.6, "highest_NQR_line_MHz": 7.88}}}, "structure": {"cell": {"a": 5.122, "b": 7.439, "c": 14.842}, "sites": [["Cs", "2a", 0, 0, 0], ["K", "4j", 0.5, 0, 0.295], ["Hg", "2c", 0.5, 0.5, 0], ["Cl", "2d", 0.5, 0, 0.5], ["Cl", "8l", 0, 0.2457, 0.3673]], "relaxed_in": "r²SCAN+rVV10", "starting_structure": "a calculated one from the Alexandria database"}, "ground_state": {"method": "r²SCAN+rVV10", "program": "dft", "energy_above_hull_meV_per_atom": 26, "magnetic_order": "none"}, "run_times": {"this_property": ["r²SCAN+rVV10 single point with electric field gradients (9 atoms, 135 k-points): 29 s on 4 vCPUs (Intel Xeon)."]}}